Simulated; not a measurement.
{"formula": "GaSnON", "space_group": "Pca2_1", "property": "band gap under pressure", "method": {"name": "r²SCAN+rVV10, from cells of slightly less and more volume with the shape and atoms relaxed, at 0 K", "program": "dft", "known_error": "In our tests of r²SCAN on nine mostly stiff crystals without moments, the gap's dE/d ln V was on average 1.0 eV from the measured one and its dE/dP 7 meV per GPa, though a soft crystal's error per GPa can be many times that."}, "notes": ["Its molecules, chains or layers are only weakly bound to one another, so the modulus, and any slope per GPa, is rough.", "The slopes leave out spin–orbit coupling, which can change them.", "The remaining notes are on the crystal's structure and ground state.", "The gap in r²SCAN+rVV10 is typically 20 to 30% too narrow, by our tests."], "structure": {"cell": {"a": 5.531, "b": 8.757, "c": 5.156}, "sites": [["Ga", "4a", 0.0777, 0.0803, 0], ["Sn", "4a", 0.0429, 0.6787, 0.0132], ["O", "4a", 0.1057, 0.7534, 0.6279], ["N", "4a", 0.0955, 0.0962, 0.6267]], "relaxed_in": "r²SCAN+rVV10", "starting_structure": "a calculated one from the Open Quantum Materials Database"}, "values": {"gap_slope_with_pressure_meV_per_GPa": -211, "gap_slope_with_log_volume_eV": 7.71, "least_direct_gap_slope_with_log_volume_eV": 7.71, "hydrostatic_bulk_modulus_GPa": 36.5}, "ground_state": {"method": "r²SCAN+rVV10", "program": "dft", "energy_above_hull_meV_per_atom": 76, "band_gap_eV": 2.2, "band_gap_with_spin_orbit_eV": 2.19, "magnetic_order": "none"}, "notes_on_the_results": {"notes": ["With 2% less and more volume (steps of 0.02 in ln V), and the shape and atoms relaxed, the pressure changes by +0.83 and −0.63 GPa, which is a bulk modulus of 36.5 GPa. Each 1% of volume changes a by 0.16%, b by 0.73% and c by 0.11%.", "The r²SCAN+rVV10 gap changes by −157 meV when squeezed and by +152 meV when stretched, so dE/d ln V is 7.71 eV and dE/dP is −211.0 meV per GPa.", "The gap stays direct, so the least direct gap has nearly the same slope."]}, "run_times": {"this_property": ["r²SCAN+rVV10 relaxation in a fixed cell, 6 runs (16 atoms, 150 k-points): from 12 s (1 step) to 29 s (5 steps) on 16 vCPUs (AMD EPYC), summing to 2.2 min.", "r²SCAN+rVV10 single point with band energies, 3 runs (16 atoms, 36 k-points, bands at 36 k-points): 8 s each on 16 vCPUs (AMD EPYC), summing to 24 s.", "Together these used 42 vCPU-minutes."]}}